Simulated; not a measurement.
{"formula": "ScAl2", "space_group": "Fd-3m", "property": "relaxed structure and ground state", "method": {"name": "optB88-vdW", "program": "VASP 6.6.1", "in_general": "The crystal is relaxed with density functional theory in VASP, a plane-wave PAW code, using optB88-vdW, a nonlocal van der Waals functional, with spin. DFT starts from a learned potential's guess (PET-MAD or PET-OMat) where that lies near the starting structure, and from the starting structure too where the guess goes far. A few collinear magnetic orders are tried wherever a moment survives, and the relaxation keeps the starting symmetry unless such an order lowers it. All this is at 0 K, for perfectly ordered crystals, without zero-point energy, spin–orbit coupling or a Hubbard U. VASP gives the energies, forces and stresses, and our own optimiser moves the atoms and the cell, with the stress corrected for the finite cutoff."}, "structure": {"origin_choice": 2, "cell": {"a": 7.568}, "sites": [["Sc", "8a", 0.125, 0.125, 0.125], ["Al", "16d", 0.5, 0.5, 0.5]], "relaxed_in": "optB88-vdW", "starting_structure": "a calculated one from the Materials Project", "before_relaxation": {"space_group": "Fd-3m", "origin_choice": 2, "cell": {"a": 7.555}, "sites": [["Sc", "8a", 0.125, 0.125, 0.125], ["Al", "16d", 0.5, 0.5, 0.5]]}}, "values": {"volume_Å3_per_atom": 18.06, "density_g_per_cm3": 3.03, "formation_energy_eV_per_atom": -0.505, "band_gap_eV": 0.0, "magnetic_order": "none"}, "notes_on_the_results": {"notes": ["Relaxed ScAl₂: space group Fd-3m, 6 atoms in the primitive cell, 18.06 Å³ per atom, 3.03 g/cm³", "Neighbours: Sc has 12 Al at 3.14 Å and 4 Sc at 3.28 Å. Al has 6 Al at 2.68 Å and 6 Sc at 3.14 Å [icosahedron].", "Formation energy: −0.505 eV per atom, from hcp Sc (space group P6_3/mmc) and fcc Al (space group Fm-3m).", "Magnetism: no moments. No lower state came from starting with parallel spins.", "Band gap (optB88-vdW): none, so it is a metal. The density of states at the Fermi level, averaged over about 0.1 eV, is 0.63 per eV per atom."]}, "run_times": {"this_calculation": ["VASP, optB88-vdW single point, 4 runs (6 atoms): from 18 s (432 k-points) to 55 s (6×6×6 k-mesh, spin-polarised, light settings) on 16 vCPUs (AMD EPYC), summing to 2.3 min.", "The learned potential PET-OMat, finite-difference Hessian to precondition DFT's relaxation (6 atoms): 9 s on 4 vCPUs (AMD EPYC).", "VASP, optB88-vdW relaxation (6 atoms, 6×6×6 k-mesh, 3 steps): 91 s on 16 vCPUs (Intel Xeon).", "VASP, optB88-vdW single point with band energies (6 atoms, 432 k-points, bands at 45 k-points): 65 s on 16 vCPUs (AMD EPYC).", "Together these used 79 vCPU-minutes."]}}